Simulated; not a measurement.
{"formula": "As2O5", "space_group": "P2_12_12_1", "property": "point defect", "of": {"defect": "O vacancy", "site": ["O", "4a", 0.0965, 0.3161, 0.5408]}, "method": {"name": "HSE06 supercell at one k-point, with the atoms held where r²SCAN left them after a search in PBEsol, and corrected for its size", "program": "VASP 6.6.1, with our DFT code for the band gap and the permittivities, and pydefect 0.10.1 for the correction", "known_error": "Seven anion vacancies' levels were 0.5 eV from measured ones on average."}, "notes": ["The remaining notes are on the crystal's structure and ground state.", "The gap in r²SCAN is typically 20 to 30% too narrow, by our tests."], "caution": "Some of these results are doubtful; see the notes after them.", "structure": {"cell": {"a": 4.643, "b": 8.49, "c": 8.692}, "sites": [["As", "4a", 0.1156, 0.0326, 0.284], ["As", "4a", 0.1221, 0.6528, 0.902], ["O", "4a", 0.0492, 0.0049, 0.4748], ["O", "4a", 0.0965, 0.3161, 0.5408], ["O", "4a", 0.1392, 0.1088, 0.7538], ["O", "4a", 0.1755, 0.52, 0.3306], ["O", "4a", 0.2109, 0.2233, 0.2525]], "relaxed_in": "r²SCAN", "starting_structure": "a measured one from the Crystallography Open Database"}, "values": {"host_band_gap_eV": 3.77, "stable_charges": [2, 1, 0, -1, -2], "transition_levels": [{"charges": "+2/+1", "above_valence_band_eV": 2.62, "below_conduction_band_eV": 1.15}, {"charges": "+1/0", "above_valence_band_eV": 2.71, "below_conduction_band_eV": 1.06}, {"charges": "0/-1", "above_valence_band_eV": 3.24, "below_conduction_band_eV": 0.52}, {"charges": "-1/-2", "above_valence_band_eV": 3.44, "below_conduction_band_eV": 0.33}]}, "ground_state": {"method": "r²SCAN", "program": "our DFT code", "energy_above_hull_meV_per_atom": 0, "magnetic_order": "none"}, "notes_on_the_results": {"notes": ["Charges from +2 to −2 were calculated, in a supercell of 84 atoms whose images lie 9.7 Å apart. There, at one mean-value k-point, away from Γ, VASP relaxed 15 defect structures with PBEsol, and then, with r²SCAN, the best at each charge that the defect held. A relaxation stops, often at its first step in the second functional, once it is predicted to gain under 4 meV more in the first or 8 meV in the second, and that gain is counted. One that runs out of steps may have up to 50 meV left. The size correction (after Kumagai and Oba) uses a static permittivity of 7.9 to 10.5 by axis. Of three sites it is on the one that is lowest at a charge of +2, by 0.70 and 0.75 eV in PBEsol. Its other charges were started only there, and on another site its levels may differ. Of the five sites that O has, only three were calculated.", "VASP then ran HSE06 on five of the defect's structures and on the perfect cell, with the atoms held. Those are the states that were stable in r²SCAN or might become so, and the hybrid hasn't tested any other charge. The valence-band top is the perfect cell's highest level, moved by r²SCAN's step from its k-point to the true top, and the gap of 3.8 eV is HSE06's by our DFT code.", "As the Fermi level rises through the gap, the defect's charge goes from +2 to +1, then 0, then −1, then −2. (+2/+1) lies 2.62 eV above the valence-band top and 1.15 eV below the conduction-band bottom. (+1/0) lies 2.71 eV above the valence-band top and 1.06 eV below the conduction-band bottom. (0/−1) lies 3.24 eV above the valence-band top and 0.52 eV below the conduction-band bottom. (−1/−2) lies 3.44 eV above the valence-band top and 0.33 eV below the conduction-band bottom.", "Counting from the valence-band top, the study from r²SCAN's energies, in the same gap, has (+2/+1) at 2.52 eV; (+1/0) at 2.56 eV; (0/−1) at 3.23 eV; (−1/−2) at 3.53 eV.", "At a charge of +2, its 2 nearest As (at first 1.79 Å away) move about 0.3 Å outwards. At a charge of +1, with one unpaired electron and 78% of the atoms' spin on one As and three O, its 2 nearest As (at first 1.79 Å away) move about 0.2 Å outwards. At a charge of 0, its 2 nearest As (at first 1.79 Å away) move about 0.1 Å inwards. At a charge of −1, with one unpaired electron and 68% of the atoms' spin on two As and four O, its 2 nearest As (at first 1.79 Å away) move about 0.05 Å inwards. At a charge of −2, its 2 nearest As (at first 1.79 Å away) move about 0.05 Å inwards.", "The charges +1 and −1 are stable by 0.10 eV at most, which is within this method's error, so they may not all be stable. HSE06 often makes so wide a gap too narrow, by a few tenths of an eV or, in the widest, by over 2 eV, so levels may lie further from one edge or both than is given, and one just inside the true gap may be missed."]}, "run_times": {"this_property": ["Our DFT code, r²SCAN single point (28 atoms, 45 k-points): 20 s on 4 vCPUs (Intel Xeon).", "Our DFT code, HSE06 single point (28 atoms, 45 k-points): 86 s on 16 vCPUs (AMD EPYC).", "Our DFT code, r²SCAN single point with band energies (28 atoms, 72 k-points, bands at 4 k-points): 37 s on 4 vCPUs (Intel Xeon).", "Our DFT code, r²SCAN DFPT Γ-point phonons, permittivity and Born charges with their ground state (28 atoms, 54 k-points, further k-points of its own for the field's response): 2.8 min on 16 vCPUs (AMD EPYC).", "pydefect, finite-size charge corrections, 20 runs: 2 to 4 s each on 4 vCPUs, summing to 52 s.", "Its runs, timed or not, include those on the perfect crystal, and the semilocal search for the defect's structures."]}}